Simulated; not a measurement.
{"material": "amorphous SiO₂/largely crystalline HfO₂ with an oxide layer of 50% P and 50% U", "family": "dipole layers between amorphous silica and largely crystalline hafnia", "design": {"dopant": "U", "codopant": "P", "share": 50}, "added_cations_1e14_per_cm2": {"P": 3.63, "U": 3.63}, "method": "Learned potentials made this structure. NEP89 quenched the two films, and PET-MAD relaxed them, and then, with every mass set to 25 u, melted the middle of the stack at 5000 K, held it at 3200 K for 4.5 ps, cooled it to 1400 K in 9 ps and then to 100 K, and relaxed it. r²SCAN at 500 eV (PAW, Γ point, dipole correction) then relaxed it for up to 12 steps, towards 0.12 eV/Å. Atoms tagged 0 stayed where the potentials put them, and those tagged 2 moved as one body. The undoped stacks' and crystalline oxides' values were calculated beforehand in the DFT code, with the same PAW files. A threshold shift is the vacuum step of a blank, which is the same stack with a layer of HfO₂, less this stack's. In trials with P alone, no chain of bonds joined the silica to the hafnia in 3 of 16 cells. The shift of such a cell is that of two separate faces with the oxide between them, and not of a bonded gate stack.", "check_against_measurements": "This method missed its check: for six elements, differences between mean shifts were 0.32 V off, where 0.25 was allowed and predicting no change gives 0.44. That supports a large change's direction, and not its size. The other quantities are unchecked. No measured shift was compared for P. No measured shift was compared for U.", "limits": "There is no silicon channel, gate metal or fixed charge, and the layer was put at the interface by hand. The potentials have no explicit long-range electrostatics. PET-MAD's energies favour large dipoles more than r²SCAN's do, so it probably exaggerates differences between layers. The slab's free faces can set its gap. The melt's height is fixed by an assumed volume for each oxide, which the added thickness mostly repeats.", "note": "This is one small glass. Its step scatters from glass to glass by 0.6 to 1.2 V, depending on the layer, so only the mean of many is a prediction. A state's shares are as the DFT code divides it among the atoms, and another division would give other shares.", "zero_of_the_shifts": "The blank only adds HfO₂ to HfO₂, which should shift nothing, yet its vacuum step lies 0.26 ± 0.05 V from that of the stack with no layer, for an unknown cause. So the zero of these shifts is unsure by about that much, and those from the blank were mostly more negative than the measured ones.", "threshold_shift_of_all_cells_V": {"mean": -0.467, "standard_error": 0.073, "cells": 119, "mean_from_the_stack_with_no_layer": -0.19}, "r2SCAN": {"vacuum_step_hafnia_less_silica_eV": -1.779, "slab_gap_eV": 1.868, "highest_filled_state_shares": {"O": 0.95, "Si": 0.04, "Hf": 0.0, "P": 0.0, "U": 0.01}, "lowest_empty_state_shares": {"O": 0.1, "Si": 0.0, "Hf": 0.0, "P": 0.0, "U": 0.89}, "threshold_shift_V": 0.22, "largest_force_left_eV_per_angstrom": 0.074, "dopants": {"P": {"effective_coordination_number": 3.95, "oxygen_bond_angstrom": 1.535, "share_of_its_oxygens_on_Si": 0.25, "share_of_its_oxygens_on_Hf": 0.44}, "U": {"effective_coordination_number": 3.63, "oxygen_bond_angstrom": 1.947, "share_of_its_oxygens_on_Si": 0.29, "share_of_its_oxygens_on_Hf": 0.35}}, "Si_O_Si_bridges": 44, "oxygens_on_one_Si": 9, "O_O_bonds": 0}, "structure_from_the_learned_potentials": {"cell_angstrom": [10.5, 10.5, 31.0], "elements": "O O Si O O O O Si Si O O Si O O O Si O O Si Si Si O O Si O O O Si O O Si Si O O O O O Si Si O O O Si Si O O Si O O Si O O O O O O O O O Si O Si Si O O O O Si Si O O Si O Hf O Hf O Hf Hf O O Hf Hf O O O O Hf O O O O O O O Hf O Hf O Hf O Hf O O Hf O O Hf O O O Hf O Hf O O O O O Hf O O O Hf O O O O Hf Hf O Hf Hf Hf O O O Hf O O O O O Hf P O O O P U O O O O O O P U U O O O O O U O O O O P O O O O", "tags": "011101000101001110010010000011001100010010101110111010100001101011110111112211121121222211222112111112122111222222221111121112121221121222211222111111111111111111111111111111", "positions_angstrom": [[2.293, 9.936, 7.42], [7.832, 0.477, 10.253], [5.087, 8.263, 13.498], [1.339, 4.731, 14.951], [10.026, 10.475, 7.625], [7.724, 5.908, 14.146], [7.614, 9.796, 6.316], [3.198, 8.731, 6.825], [0.568, 2.601, 8.893], [2.01, 3.238, 12.852], [9.346, 1.275, 5.528], [4.067, 0.284, 11.989], [1.461, 1.271, 8.9], [9.196, 4.045, 5.659], [4.309, 4.471, 12.77], [6.028, 6.521, 9.951], [7.625, 3.16, 13.983], [6.15, 9.936, 8.472], [1.002, 10.329, 8.319], [3.561, 3.124, 12.335], [3.392, 6.002, 7.702], [3.493, 7.612, 7.978], [2.927, 5.506, 10.94], [0.441, 7.893, 6.025], [5.853, 1.203, 6.51], [0.282, 7.858, 7.667], [1.754, 5.787, 7.768], [6.083, 5.442, 6.967], [4.695, 7.21, 10.501], [5.189, 0.268, 10.808], [0.398, 6.431, 8.477], [9.341, 2.633, 6.449], [5.872, 5.301, 11.106], [3.548, 3.001, 10.69], [2.081, 8.043, 5.753], [0.166, 2.857, 7.351], [4.703, 9.292, 6.344], [2.906, 4.255, 9.91], [6.062, 10.117, 6.855], [10.09, 9.16, 5.444], [5.874, 4.234, 15.938], [6.029, 2.026, 8.971], [1.511, 5.873, 16.06], [9.2, 10.286, 6.22], [1.025, 9.352, 9.594], [1.39, 3.844, 9.494], [1.192, 9.745, 11.147], [9.614, 5.577, 7.881], [10.324, 0.119, 11.42], [0.99, 4.326, 13.435], [9.79, 2.258, 9.849], [6.267, 6.156, 8.41], [2.318, 7.131, 15.508], [4.55, 5.86, 6.5], [2.538, 0.082, 11.458], [10.116, 6.56, 5.513], [7.469, 5.895, 6.194], [5.995, 3.833, 6.971], [8.076, 2.392, 7.428], [6.296, 0.554, 9.673], [4.349, 9.618, 13.062], [9.087, 5.544, 6.305], [9.187, 1.139, 10.859], [3.85, 4.76, 8.671], [1.313, 8.302, 11.897], [9.482, 7.365, 12.196], [0.848, 5.661, 12.551], [0.439, 6.95, 11.657], [6.465, 2.39, 7.453], [8.687, 1.93, 12.195], [0.385, 6.555, 10.066], [4.346, 5.868, 11.742], [6.442, 4.972, 21.965], [8.284, 0.756, 21.484], [4.704, 0.498, 23.547], [8.196, 1.759, 25.126], [9.783, 6.952, 21.706], [0.994, 5.817, 21.465], [2.928, 3.247, 19.839], [6.442, 2.91, 25.554], [8.263, 5.405, 17.128], [5.174, 0.527, 17.904], [9.942, 4.345, 24.023], [8.872, 1.558, 19.161], [4.703, 5.747, 23.541], [9.949, 0.469, 25.5], [1.193, 0.503, 23.542], [4.698, 7.007, 25.123], [1.381, 7.475, 20.435], [7.537, 7.402, 20.379], [9.952, 8.16, 25.553], [8.199, 8.475, 23.739], [4.701, 8.474, 23.734], [4.537, 9.014, 18.804], [6.599, 1.672, 17.155], [4.697, 1.759, 25.126], [6.894, 2.107, 21.711], [4.663, 5.535, 21.359], [8.635, 9.996, 16.054], [5.032, 1.562, 21.635], [6.406, 9.914, 21.919], [1.194, 1.76, 25.124], [5.231, 0.629, 19.935], [1.193, 3.227, 23.733], [1.195, 7.01, 25.119], [2.763, 9.659, 21.832], [2.427, 8.067, 18.027], [9.892, 3.31, 20.002], [6.453, 0.469, 25.497], [4.696, 3.221, 23.731], [2.945, 5.718, 25.485], [9.949, 9.597, 24.026], [8.192, 5.753, 23.542], [2.944, 4.34, 24.02], [8.193, 3.226, 23.735], [1.188, 5.75, 23.539], [1.228, 4.32, 20.128], [2.872, 4.906, 21.968], [4.678, 7.539, 20.903], [9.552, 8.307, 20.173], [9.872, 9.201, 18.415], [2.946, 8.157, 25.551], [10.024, 1.829, 21.527], [3.003, 8.53, 20.125], [9.908, 4.472, 21.865], [6.447, 5.718, 25.499], [3.982, 10.248, 16.487], [6.446, 8.159, 25.556], [6.247, 8.976, 20.088], [6.452, 9.593, 24.028], [8.204, 0.502, 23.544], [1.242, 0.625, 21.448], [8.203, 5.673, 21.312], [6.445, 4.344, 24.025], [1.761, 10.196, 19.538], [9.944, 2.911, 25.553], [2.946, 0.468, 25.493], [8.198, 7.007, 25.127], [2.945, 2.909, 25.551], [2.865, 1.876, 21.399], [10.097, 9.741, 21.748], [1.198, 8.477, 23.729], [9.943, 5.719, 25.495], [2.949, 9.593, 24.026], [8.676, 3.29, 12.915], [3.527, 5.525, 19.492], [6.721, 9.737, 18.107], [4.161, 1.696, 12.795], [1.678, 0.879, 18.491], [7.634, 6.48, 12.437], [10.185, 4.17, 18.098], [8.947, 2.476, 16.38], [7.453, 7.135, 10.523], [8.135, 9.826, 20.098], [3.11, 1.466, 18.376], [0.827, 0.674, 17.304], [3.75, 5.189, 17.977], [8.748, 0.268, 17.656], [3.745, 8.25, 16.681], [4.142, 3.725, 18.064], [8.469, 4.424, 11.927], [10.072, 3.501, 13.571], [4.341, 6.922, 12.994], [6.619, 8.246, 13.014], [7.438, 3.479, 16.202], [0.065, 6.253, 16.717], [5.032, 8.178, 15.15], [1.082, 1.94, 19.495], [9.649, 6.435, 19.047], [9.631, 5.56, 17.782], [4.7, 3.452, 20.756], [8.191, 4.254, 19.96], [4.614, 6.234, 17.322], [2.336, 5.186, 17.316]]}, "structure_after_r2SCAN": {"cell_angstrom": [10.5, 10.5, 31.0], "elements": "O O Si O O O O Si Si O O Si O O O Si O O Si Si Si O O Si O O O Si O O Si Si O O O O O Si Si O O O Si Si O O Si O O Si O O O O O O O O O Si O Si Si O O O O Si Si O O Si O Hf O Hf O Hf Hf O O Hf Hf O O O O Hf O O O O O O O Hf O Hf O Hf O Hf O O Hf O O Hf O O O Hf O Hf O O O O O Hf O O O Hf O O O O Hf Hf O Hf Hf Hf O O O Hf O O O O O Hf P O O O P U O O O O O O P U U O O O O O U O O O O P O O O O", "tags": "011101000101001110010010000011001100010010101110111010100001101011110111112211121121222211222112111112122111222222221111121112121221121222211222111111111111111111111111111111", "positions_angstrom": [[2.293, 9.936, 7.42], [7.794, 0.524, 10.309], [5.152, 8.32, 13.536], [1.372, 4.922, 14.98], [10.026, 10.475, 7.625], [7.72, 5.904, 14.214], [7.614, 9.796, 6.316], [3.198, 8.731, 6.825], [0.568, 2.601, 8.893], [2.004, 3.278, 12.951], [9.346, 1.275, 5.528], [4.026, 0.284, 11.954], [1.461, 1.271, 8.9], [9.196, 4.045, 5.659], [4.323, 4.448, 12.762], [6.034, 6.512, 9.951], [7.594, 3.226, 13.966], [6.15, 9.936, 8.472], [1.002, 10.329, 8.319], [3.528, 3.118, 12.362], [3.392, 6.002, 7.702], [3.493, 7.612, 7.978], [2.953, 5.501, 10.96], [0.441, 7.893, 6.025], [5.853, 1.203, 6.51], [0.282, 7.858, 7.667], [1.754, 5.787, 7.768], [6.083, 5.442, 6.967], [4.693, 7.181, 10.507], [5.143, 0.288, 10.777], [0.398, 6.431, 8.477], [9.341, 2.633, 6.449], [5.902, 5.259, 11.064], [3.499, 2.994, 10.718], [2.081, 8.043, 5.753], [0.166, 2.857, 7.351], [4.703, 9.292, 6.344], [2.901, 4.26, 9.917], [6.062, 10.117, 6.855], [10.09, 9.16, 5.444], [5.626, 4.622, 15.689], [6.029, 2.026, 8.971], [1.42, 6.145, 16.02], [9.2, 10.286, 6.22], [1.01, 9.354, 9.594], [1.388, 3.85, 9.496], [1.144, 9.753, 11.145], [9.614, 5.577, 7.881], [10.282, 0.132, 11.415], [0.998, 4.402, 13.499], [9.78, 2.27, 9.839], [6.267, 6.156, 8.41], [2.237, 7.42, 15.481], [4.55, 5.86, 6.5], [2.49, 0.087, 11.461], [10.116, 6.56, 5.513], [7.469, 5.895, 6.194], [5.995, 3.833, 6.971], [8.076, 2.392, 7.428], [6.28, 0.562, 9.671], [4.336, 9.559, 12.951], [9.087, 5.544, 6.305], [9.167, 1.183, 10.872], [3.85, 4.76, 8.671], [1.228, 8.317, 11.91], [9.428, 7.274, 12.223], [0.881, 5.682, 12.541], [0.401, 6.942, 11.654], [6.465, 2.39, 7.453], [8.759, 2.026, 12.214], [0.361, 6.554, 10.068], [4.399, 5.832, 11.733], [6.298, 5.467, 21.994], [8.174, 1.253, 21.472], [4.575, 1.015, 23.575], [8.067, 2.276, 25.154], [9.674, 7.461, 21.612], [0.887, 6.291, 21.492], [2.8, 3.701, 19.857], [6.313, 3.428, 25.583], [8.098, 5.805, 17.096], [5.007, 1.01, 17.898], [9.813, 4.862, 24.052], [8.669, 2.09, 19.325], [4.574, 6.264, 23.569], [9.82, 0.986, 25.528], [1.064, 1.02, 23.57], [4.569, 7.524, 25.151], [1.348, 7.898, 20.434], [7.403, 7.882, 20.349], [9.823, 8.677, 25.581], [8.07, 8.992, 23.768], [4.572, 8.991, 23.762], [4.388, 9.446, 18.752], [6.391, 2.231, 17.19], [4.568, 2.276, 25.154], [6.756, 2.578, 21.739], [4.53, 6.02, 21.37], [8.428, 10.673, 16.066], [4.908, 2.02, 21.649], [6.269, 10.396, 21.934], [1.065, 2.277, 25.153], [5.054, 1.058, 19.95], [1.064, 3.744, 23.761], [1.066, 7.527, 25.148], [2.631, 10.146, 21.843], [2.256, 8.524, 17.957], [9.734, 3.821, 20.038], [6.324, 0.986, 25.526], [4.567, 3.738, 23.759], [2.817, 6.235, 25.513], [9.82, 10.114, 24.054], [8.063, 6.27, 23.57], [2.816, 4.857, 24.049], [8.065, 3.743, 23.763], [1.059, 6.268, 23.568], [1.106, 4.776, 20.19], [2.756, 5.411, 22.004], [4.543, 8.032, 20.902], [9.374, 8.789, 20.088], [9.71, 9.813, 18.386], [2.817, 8.674, 25.579], [9.908, 2.345, 21.598], [2.874, 9.044, 20.133], [9.772, 4.993, 21.909], [6.318, 6.235, 25.527], [3.926, 10.614, 16.43], [6.317, 8.676, 25.584], [6.089, 9.464, 20.097], [6.323, 10.11, 24.057], [8.075, 1.019, 23.572], [1.085, 1.121, 21.472], [8.056, 6.2, 21.374], [6.316, 4.861, 24.053], [1.593, 10.668, 19.53], [9.815, 3.428, 25.581], [2.817, 0.985, 25.521], [8.069, 7.524, 25.155], [2.816, 3.426, 25.579], [2.73, 2.348, 21.415], [9.953, 10.247, 21.741], [1.07, 8.994, 23.757], [9.814, 6.236, 25.523], [2.82, 10.11, 24.054], [8.689, 3.376, 12.942], [3.415, 5.951, 19.506], [6.572, 10.274, 18.109], [4.111, 1.672, 12.805], [1.508, 1.367, 18.502], [7.552, 6.519, 12.497], [10.067, 4.677, 18.158], [8.745, 3.062, 16.456], [7.4, 7.195, 10.577], [7.978, 10.302, 20.093], [2.954, 1.913, 18.377], [0.667, 1.22, 17.304], [3.636, 5.608, 17.996], [8.546, 0.85, 17.701], [3.588, 8.639, 16.641], [4.055, 4.158, 18.071], [8.477, 4.524, 11.962], [10.052, 3.621, 13.657], [4.666, 6.858, 13.018], [6.729, 8.345, 13.193], [7.212, 3.961, 16.063], [-0.081, 6.529, 16.525], [4.925, 8.396, 15.167], [0.93, 2.42, 19.515], [9.53, 7.06, 18.813], [9.485, 6.012, 17.7], [4.559, 3.917, 20.786], [8.094, 4.859, 19.974], [4.497, 6.661, 17.348], [2.208, 5.598, 17.364]]}, "run_times": ["melt and quench of 2 cells with the learned potential PET-MAD, 64 runs (174 atoms): 2,369 to 5,615 s each on 4 vCPUs (AMD EPYC, Intel Xeon).", "r²SCAN relaxation, 128 runs (174 atoms): 483 to 8,116 s each on 16 vCPUs (AMD EPYC, Intel Xeon).", "HSE06 single point, 4 runs (174 atoms): 619 to 844 s each on 16 vCPUs (AMD EPYC)."]}